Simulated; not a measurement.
{"formula": "La2Si2O7", "space_group": "P1", "property": "point defect", "of": {"defect": "As on Si's site", "site": ["Si", "1a", 0.4614, 0.8725, 0.0539]}, "method": {"name": "HSE06 supercell at one k-point, with the atoms held where r²SCAN left them after a search in PBEsol, and corrected for its size", "program": "VASP 6.6.1, with our DFT code for the band gap and the permittivities, and pydefect 0.10.1 for the correction"}, "notes": ["Only the nearest neighbours are listed, so longer bonds may be left out.", "The remaining notes are on the crystal's structure and ground state.", "The gap in r²SCAN is typically 20 to 30% too narrow, by our tests."], "caution": "Some of these results are doubtful; see the notes after them.", "structure": {"cell": {"a": 6.768, "b": 6.952, "c": 6.988, "alpha": 63.68, "beta": 88.03, "gamma": 88.82}, "sites": [["La", "1a", 0, 0, 0], ["La", "1a", 0.0624, 0.5271, 0.481], ["La", "1a", 0.3081, 0.003, 0.4921], ["La", "1a", 0.5745, 0.4412, 0.8538], ["Si", "1a", 0.1111, 0.4818, 0.9661], ["Si", "1a", 0.4614, 0.8725, 0.0539], ["Si", "1a", 0.5766, 0.4371, 0.3561], ["Si", "1a", 0.8082, 0.0183, 0.497], ["O", "1a", 0.0267, 0.6077, 0.0987], ["O", "1a", 0.2397, 0.6227, 0.7421], ["O", "1a", 0.2565, 0.2794, 0.0967], ["O", "1a", 0.3138, 0.9631, 0.857], ["O", "1a", 0.3205, 0.8202, 0.2652], ["O", "1a", 0.3667, 0.3552, 0.4779], ["O", "1a", 0.5556, 0.6257, 0.107], ["O", "1a", 0.6385, 0.0407, 0.01], ["O", "1a", 0.6437, 0.8488, 0.6441], ["O", "1a", 0.6755, 0.2317, 0.3233], ["O", "1a", 0.7085, 0.5079, 0.4982], ["O", "1a", 0.9316, 0.3906, 0.874], ["O", "1a", 0.9541, 0.9165, 0.3747], ["O", "1a", 0.9636, 0.1155, 0.6073]], "relaxed_in": "r²SCAN", "starting_structure": "a guess, made by putting other elements into another crystal's structure, and relaxing or resizing it with learned potentials"}, "values": {"host_band_gap_eV": 6.16, "stable_charges": [1, -1, -3], "transition_levels": [{"charges": "+1/-1", "above_valence_band_eV": 3.65, "below_conduction_band_eV": 2.51}, {"charges": "-1/-3", "above_valence_band_eV": 5.88, "below_conduction_band_eV": 0.28}]}, "ground_state": {"method": "r²SCAN", "program": "our DFT code", "energy_above_hull_meV_per_atom": 18, "magnetic_order": "none"}, "notes_on_the_results": {"notes": ["Charges from +1 to −3 were calculated, in a supercell of 66 atoms whose images lie 9.6 Å apart. There, at one mean-value k-point, away from Γ, VASP relaxed 22 defect structures with PBEsol, and then, with r²SCAN, the best at each charge that the defect held. A relaxation stops, often at its first step in the second functional, once it is predicted to gain under 4 meV more in the first or 8 meV in the second, and that gain is counted. One that runs out of steps may have up to 50 meV left. The size correction (after Kumagai and Oba) uses a static permittivity of 11.5 to 14.9 by axis. Of three sites it is on the one that is lowest at a charge of +1, by 0.15 and 0.63 eV in PBEsol. Its other charges were started only there, and on another site its levels may differ. Of the four sites that Si has, only three were calculated.", "VASP then ran HSE06 on five of the defect's structures and on the perfect cell, with the atoms held. Those are the states that were stable in r²SCAN or might become so, and the hybrid hasn't tested any other charge. The valence-band top is the perfect cell's highest level, moved by r²SCAN's step from its k-point to the true top, and the gap of 6.2 eV is HSE06's by our DFT code.", "As the Fermi level rises through the gap, the defect's charge goes from +1 to −1, then −3. (+1/−1) lies 3.65 eV above the valence-band top and 2.51 eV below the conduction-band bottom. It takes more than one electron at once (negative U), and there the charge 0 lies 0.62 eV higher. (−1/−3) lies 5.88 eV above the valence-band top and 0.28 eV below the conduction-band bottom. It takes more than one electron at once (negative U), and there the charge −2 lies 0.27 eV higher.", "Counting from the valence-band top, the study from r²SCAN's energies, in the same gap, has (+1/−1) at 3.50 eV; (−1/−3) at 5.83 eV.", "At a charge of +1, it has 4 O at 1.67 to 1.76 Å, where Si had 4 O at 1.61 to 1.70 Å. At a charge of −1, it has 3 O at 1.75 to 2.01 Å, where Si had 4 O at 1.61 to 1.70 Å (of which 1 O is now 2.35 Å away), and lies 0.4 Å off the site, and one O atom has moved 1.7 Å off its site. At a charge of −3, it has 2 O at 1.87 to 1.97 Å, where Si had 4 O at 1.61 to 1.70 Å (of which 2 O are now 2.41 to 2.72 Å away), and lies 0.8 Å off the site, and one O atom has moved 1.8 Å off its site.", "Much of the conduction-band bottom lies on La, whose 4f levels r²SCAN misplaces, so the defect's levels are less sure than usual. That near the conduction-band bottom, and at so high a charge, (−1/−3) may not lie in the gap at all, given the error of the correction for the cell's size.", "HSE06 often makes so wide a gap too narrow, by a few tenths of an eV or, in the widest, by over 2 eV, so levels may lie further from one edge or both than is given, and one just inside the true gap may be missed.", "The remaining notes are on the crystal's structure and ground state.", "The crystal lies 18 meV per atom above another structure of this formula, in space group P4_1."], "on_the_method": {"known_error": "Twenty donors' levels were 0.13 eV from measured ones on average, but the eight deeper than 0.1 eV were 0.3 off and the worst 1.2."}}, "run_times": {"this_property": ["Our DFT code, r²SCAN single point (22 atoms, 36 k-points): 34 s on 4 vCPUs (Intel Xeon).", "Our DFT code, HSE06 single point with band energies (22 atoms, 3×3×3 k-mesh, bands at 2 k-points): 97 s on 16 vCPUs (AMD EPYC).", "Our DFT code, r²SCAN single point with band energies (22 atoms, 72 k-points, bands at 4 k-points): 18 s on 16 vCPUs (Intel Xeon).", "Our DFT code, r²SCAN DFPT Γ-point phonons, permittivity and Born charges with their ground state (22 atoms, 36 k-points, further k-points of its own for the field's response): 75 s on 16 vCPUs (AMD EPYC).", "pydefect, finite-size charge corrections, 27 runs: 2 to 3 s each on 4 vCPUs, summing to 60 s.", "Its runs, timed or not, include those on the perfect crystal, and the semilocal search for the defect's structures."]}}